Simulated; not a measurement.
{"formula": "Ca3HfZr2N6", "space_group": "C2/m", "property": "point defect", "of": {"defect": "Hf vacancy"}, "method": {"name": "HSE06 supercell at one k-point, with the atoms held where r²SCAN left them after a search in PBEsol, and corrected for its size", "program": "VASP 6.6.1, with our DFT code for the band gap and the permittivities, and pydefect 0.10.1 for the correction"}, "notes": ["Charges from +2 to −4 were calculated, in a supercell of 72 atoms whose images lie 9.9 Å apart. There, at one mean-value k-point, away from Γ, VASP relaxed 51 defect structures with PBEsol, and then, with r²SCAN, the best at each charge that the defect held. A relaxation stops, often at its first step in the second functional, once it is predicted to gain under 4 meV more in the first or 8 meV in the second, and that gain is counted. One that runs out of steps may have up to 50 meV left. The size correction (after Kumagai and Oba) uses a static permittivity of 29 to 93 by axis.", "At a charge of −2 or above, the vacancy's holes can bond the anions around it in many ways. So further starting structures brought those anions together, or moved one towards the empty site. The most promising new structures, if any, were also relaxed in r²SCAN, and count where it finds them clearly lower. A still lower one isn't ruled out.", "Only the nearest neighbours are listed, so longer bonds may be left out."], "caution": "Some of these results are doubtful; see the notes after them.", "structure": {"cell": {"a": 14.691, "b": 3.3, "c": 6.767, "beta": 105.31}, "sites": [["Ca", "2a", 0, 0, 0], ["Ca", "4i", 0.3335, 0, 0.6664], ["Hf", "2c", 0, 0, 0.5], ["Zr", "4i", 0.3337, 0, 0.1672], ["N", "4i", 0.1578, 0, 0.6016], ["N", "4i", 0.1744, 0, 0.0638], ["N", "4i", 0.4927, 0, 0.2718]], "relaxed_in": "r²SCAN", "starting_structure": "a calculated one from the Alexandria database"}, "values": {"host_band_gap_eV": 1.41}, "ground_state": {"method": "r²SCAN", "program": "our DFT code", "energy_above_hull_meV_per_atom": 1, "magnetic_order": "none"}, "notes_on_the_results": {"notes": ["VASP then ran HSE06 on eight of the defect's structures and on the perfect cell, with the atoms held. Those are the states that were stable in r²SCAN or might become so, and the hybrid hasn't tested any other charge. The valence-band top is the perfect cell's highest level, moved by r²SCAN's step from its k-point to the true top, and the gap of 1.4 eV is HSE06's by our DFT code. These values leave out spin–orbit coupling, which narrows the ground state's gap by 0.02 eV.", "As the Fermi level rises through the gap, the defect's charge goes from +2 to −4. (+2/−4) lies 0.98 eV above the valence-band top and 0.44 eV below the conduction-band bottom. It takes more than one electron at once (negative U), and there the charge +1 lies 0.43 eV higher by a hydrogen-like estimate, 0 lies 0.54 eV higher, −1 lies 1.06 eV higher, −2 lies 0.71 eV higher and −3 lies 0.32 eV higher.", "Counting from the valence-band top, the study from r²SCAN's energies, in the same gap, has (+2/−4) at 0.85 eV.", "At a charge of −4, its 6 nearest N (at first 2.24 Å away) move about 0.25 Å outwards. At a charge of +2, one N atom nearby moves 2.0 Å, and then has 2 N at 1.34 Å.", "At a charge of +2, HSE06 leaves a force of 1.1 eV/Å, net of any in the perfect cell, on an atom, so that state might gain up to some tenths of an eV by relaxing.", "The remaining notes are on the crystal's structure and ground state.", "At its size, the gap in r²SCAN is typically 20 to 40% too narrow, by our tests, and can be under half the real one."], "on_the_method": {"known_error": "This sort of defect wasn't checked systematically, but donors' levels deeper than 0.1 eV were 0.3 eV from measured ones on average, and anion vacancies' 0.5 eV."}}, "run_times": {"this_property": ["Our DFT code, r²SCAN single point (12 atoms, 64 k-points): 11 s on 4 vCPUs (AMD EPYC).", "Our DFT code, HSE06 single point with band energies (12 atoms, 96 k-points, bands at 2 k-points): 52 min on 16 vCPUs (AMD EPYC).", "Our DFT code, r²SCAN single point with band energies (12 atoms, 135 k-points, bands at 4 k-points): 20 s on 4 vCPUs (Intel Xeon).", "Our DFT code, r²SCAN DFPT Γ-point phonons, permittivity and Born charges with their ground state (12 atoms, 160 k-points, further k-points of its own for the field's response): 89 s on 16 vCPUs (AMD EPYC).", "pydefect, finite-size charge corrections, 57 runs: 2 to 7 s each on 4 vCPUs, summing to 2.5 min.", "Its runs, timed or not, include those on the perfect crystal, and the semilocal search for the defect's structures."]}}